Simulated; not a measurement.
{"formula": "YAuOSe", "space_group": "P2_1", "property": "effective masses", "method": {"name": "r²SCAN without spin–orbit coupling or phonons, as the bare bands' conductivity masses, averaged over each edge's carriers at 300 K", "program": "The DFT code and BoltzTraP2 26.3.1", "known_error": "In our tests against HSE06 with spin–orbit coupling, r²SCAN's mean masses were 8% off for the electrons of 12 semiconductors and 13% off for the holes of nine, which were mostly too light."}, "notes": ["A carrier's mass is the harmonic mean over directions.", "The distance to the next band is the least at one k-point, among the states within 0.1 eV of the edge.", "Spin–orbit coupling on its heavy atoms can change the masses markedly.", "Coordinates of k are in the reciprocal axes of the conventional cell.", "The remaining notes are on the crystal's structure and ground state.", "In our tests on compounds of Rh, Ir, Pd, Pt or Au with oxygen or a halogen, the gap in r²SCAN was typically 30 to 50% narrower than HSE06's, which may itself be too wide.", "With spin–orbit coupling a gap in r²SCAN is usually too narrow, so it needn't be nearer the real one than the gap without."], "values": {"electron_mass_mₑ": 1.1, "electron_masses_by_direction_mₑ": {"along a": 0.72, "along b": 0.79, "normal to the ab plane": 43}, "electron_density_of_states_mass_mₑ": 2.6, "effective_density_of_conduction_states_at_300_K_per_cm3": 1.1e+20, "conduction_bottom_at": "near k = (0.06, 0, −0.5)", "distance_to_the_next_conduction_band_eV": 0.0, "hole_mass_mₑ": 1.0, "hole_masses_by_direction_mₑ": {"along b": 0.66, "at 3° from a": 0.79, "at 3° from the normal to the ab plane": 6.2}, "hole_density_of_states_mass_mₑ": 2.0, "effective_density_of_valence_states_at_300_K_per_cm3": 7.2e+19, "valence_top_at": "zone-boundary point k = (0.5, 0.5, 0)", "distance_to_the_next_valence_band_eV": 0.0}, "structure": {"cell": {"a": 5.708, "b": 5.704, "c": 11.06, "beta": 95.07}, "sites": [["Y", "2a", 0.0143, -0.0029, 0.0936], ["Y", "2a", 0.4845, 0, 0.9063], ["Au", "2a", 0.007, 0.0523, 0.7247], ["Au", "2a", 0.3221, 0.308, 0.5083], ["O", "2a", 0.2498, 0.2464, 0.004], ["O", "2a", 0.2503, 0.747, 0.9993], ["Se", "2a", 0.2959, 0.2563, 0.2912], ["Se", "2a", 0.3122, 0.351, 0.7252]], "relaxed_in": "r²SCAN", "starting_structure": "a calculated one from the Open Quantum Materials Database"}, "ground_state": {"method": "r²SCAN", "program": "dft", "energy_above_hull_meV_per_atom": 86, "magnetic_order": "none"}, "run_times": {"this_property": ["r²SCAN single point with band energies, 6 runs (16 atoms, 24 k-points): from 13 s (bands at 48 k-points) to 86 s (bands at 259 k-points) on 16 vCPUs, summing to 4.8 min.", "r²SCAN single point with band energies (16 atoms, 24 k-points, bands at 2 k-points): 17 s on 4 vCPUs (Intel Xeon).", "BoltzTraP2, band interpolation and Boltzmann transport (16 atoms, 6 bands, 782 irreducible k-points): 31 s on 4 vCPUs (AMD EPYC).", "Together these used 79 vCPU-minutes."]}}